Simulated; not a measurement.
{"formula": "Cr2O3", "space_group": "R-3c", "property": "the optical frequencies, with the atoms that move in each", "method": {"name": "lattice dynamics at Γ, starting from the crystal as relaxed in r²SCAN0", "program": "our DFT code", "run_in": "r²SCAN0", "as_run": ["Our DFT code calculated the vibrations at Γ from displacements in r²SCAN0, for the relaxed crystal, in its magnetic order. The force constants come from a coarser k-mesh than usual, on which soft polar vibrations come out too soft."], "in_general": "The harmonic frequencies at the zone centre of the primitive cell are calculated in the ground state's own method and magnetic order, for a metal or an insulator. They leave out the longitudinal shift, anharmonicity and the rest of the zone, so they can't show that a crystal is stable. Against 15 or more crystals' measurements, r²SCAN's and HSE06's highest frequency was typically 2 or 3% off, more if soft. Our DFT code gives the force constants, or VASP the forces on displaced atoms, from which our own scripts take them. The scripts impose the crystal's symmetry and the acoustic sum rule, and find the modes."}, "notes": ["Our DFT code calculated the vibrations at Γ from displacements in r²SCAN0, for the relaxed crystal, in its magnetic order. The force constants come from a coarser k-mesh than usual, on which soft polar vibrations come out too soft."], "values": {"lowest_optical_vibration_at_Γ_in_cm⁻¹": 272, "highest_vibration_at_Γ_without_the_longitudinal_shift_in_cm⁻¹": 726}, "structure": {"cell": {"a": 4.942, "c": 13.542}, "sites": [["Cr", "12c", 0, 0, 0.1523], ["O", "18e", 0.3049, 0, 0.25]], "relaxed_in": "r²SCAN0", "starting_structure": "a measured one from the Crystallography Open Database"}, "notes_on_the_results": {"notes": ["Optical vibrations at Γ in cm⁻¹, each with the element that has the largest share of its kinetic energy: 272 (97% Cr), 317 (×2, 97% Cr), 320 (×2, 89% Cr), 321 (94% Cr), 370 (×2, 71% O), 414 (×2, 78% Cr), 428 (86% O), 453 (100% Cr), 465 (×2, 94% O), 474 (97% O), 543 (×2, 99% O), 548 (83% O), 553 (×2, 77% O), 565 (94% O), 627 (×2, 96% O), 633 (×2, 94% O), 670 (100% O), 726 (100% O). In a polar crystal these are the transverse frequencies.", "Each element's frequency in cm⁻¹, if one of its atoms moved in every primitive cell, all in step, with the other atoms held, as a root mean square over sites and directions: Cr 348 and O 536. The root mean square of all the frequencies at Γ, with the three acoustic ones as zero, is 470 cm⁻¹."]}, "run_times": {"this_calculation": ["Our DFT code, r²SCAN0 finite-difference Γ-point phonons with their ground state (10 atoms, 50 k-points, spin-polarised): 9.8 min on 16 vCPUs (Intel Xeon)."]}}